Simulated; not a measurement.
{"formula": "K3RhO3", "space_group": "P-1", "property": "spin–orbit splittings at the band edges", "method": {"name": "r²SCAN with spin–orbit coupling", "program": "dft", "known_error": "In our tests on 11 semiconductors with no atom heavier than tellurium, r²SCAN's split-off energies were typically 5% under the measured ones (in Carrier and Wei, arXiv:cond-mat/0403409), while its gaps are usually too narrow, and its spin splittings have had only one test against measurement (Sakano et al., arXiv:1205.3005)."}, "notes": ["The bands, and so the gap, were made self-consistent with spin–orbit coupling, with no atom moved.", "The crystal has an inversion, which with time reversal keeps every level twofold, so no band's spins are split.", "Coordinates of k are in the reciprocal axes of the conventional cell.", "The remaining notes are on the crystal's structure and ground state.", "In our tests on compounds of Rh, Ir, Pd, Pt or Au with oxygen or a halogen, the gap in r²SCAN was typically 30 to 50% narrower than HSE06's, which may itself be too wide."], "caution": "The crystal's structure or ground state is in some doubt; see the notes after the results.", "structure": {"cell": {"a": 6.172, "b": 6.405, "c": 7.314, "alpha": 83.81, "beta": 101.08, "gamma": 100.96}, "sites": [["K", "2i", 0.2688, 0.1784, 0.4549], ["K", "2i", 0.2618, 0.1835, 0.9464], ["K", "2i", 0.2465, 0.6368, 0.2344], ["Rh", "2i", 0.2766, 0.7381, 0.7529], ["O", "2i", 0.0338, 0.7469, 0.8621], ["O", "2i", 0.3294, 0.5016, 0.6607], ["O", "2i", 0.4906, 0.98, 0.7505]], "relaxed_in": "r²SCAN", "starting_structure": "a calculated one from the Open Quantum Materials Database"}, "values": {"r²SCAN_gap_without_the_coupling_eV": 1.11, "r²SCAN_gap_with_the_coupling_eV": 1.1, "valence_top_at": "near k = (0.04, 0.29, −0.42)", "conduction_bottom_at": "zone-boundary point k = (0.5, −0.5, 0)", "valence_spin_splitting_meV": 0, "valence_spin_splitting_coefficient_α_eV_Å": 0, "conduction_spin_splitting_meV": 0, "conduction_spin_splitting_coefficient_α_eV_Å": 0}, "ground_state": {"method": "r²SCAN", "program": "dft", "energy_above_hull_meV_per_atom": 51, "magnetic_order": "none"}, "notes_on_the_results": {"notes": ["Without the coupling, neither edge is a threefold level that lies clear of the other bands, so no split-off energy is given.", "The remaining notes are on the crystal's structure and ground state.", "The crystal's relaxation moved far from the starting structure.", "Started from a learned potential's guess instead, DFT relaxes the crystal into another form, with space group Cmcm and 19.43 Å³ per atom, which is 34 meV per atom lower, and which the energy above the hull doesn't count."]}, "run_times": {"this_property": ["r²SCAN+SOC single point with band energies (14 atoms, 40 k-points, with a search for the band edges over many further k-points): 13 s on 16 vCPUs (AMD EPYC)."]}}